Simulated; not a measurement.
{"material": "CoAl(110) on B-ended TaB₂(0001) (aluminium diboride structure)", "family": "metal films on borides", "design": {"metal": "CoAl(110)", "substrate": "TaB2(0001):B"}, "interface": "CoAl(110) on B-ended TaB₂(0001) (aluminium diboride structure)", "metal_structure": "caesium chloride", "model": "A clean film on a clean face, at 0 K. It is strained to a common cell with at least six of its atoms to a layer, and never to a smaller one or a multiple of that, even where the two lattices match, so it usually meets the face at many different sites. The work of adhesion is the work to part them, or twice the metal's surface energy if that is less. The contact angle follows from it by the Young–Dupré equation.", "method": "r²SCAN+rVV10 with PAW at 450 eV, in the DFT code. The learned potential PET-MAD searched for the face's reconstruction and the film's placing, and DFT relaxed the lowest that it found, with the ceramic's lower half held and the film's outer layers rigid. There is no dipole correction. Each material's crystal and surface energy, and an insulator's band edges, were calculated once beforehand, and aren't among this design's timed runs.", "check_against_measurements": {"summary": "The work of adhesion was compared with published wetting, mostly read at second hand (Samsonov 1973, Passerone 2006 and 2007, and others). Nearly all is of liquid drops, whose works were divided by 0.78, the median ratio of the liquids' measured tensions to the calculated surface energies. On 18 pairs, changes were 1.21 J/m² off, against 1.36 for predicting none. All 18 were calculated to wet fully, though 13 were measured at over 90°, perhaps on oxidised faces. Each value is then twice the metal's surface energy, whatever the substrate. With one disputed pair, Cu on TiB₂, the method is no better than predicting no change. The height is unchecked. Those pairs are all on TiB₂, ZrB₂ and HfB₂, so the other borides are unchecked, as are films of Sb, Bi and compounds.", "properties": {"work of adhesion": {"bar": "missed, with an error in a change of 1.21 J/m² where at most 0.45 was allowed, and 55% of signs right where 80% were needed", "least_change_taken_as_resolved": "1.3 J/m²"}}}, "warnings": ["The film is perfectly ordered, and none of its elements is let gather at a face. Its contact angle is only formal."], "work_of_adhesion_J_per_m2": 3.72, "work_to_part_J_per_m2": 3.72, "work_to_part_before_sides_relax_J_per_m2": 4.04, "work_to_part_by_PET_MAD_J_per_m2": 3.06, "contact_angle_degrees": 67, "metal_surface_energy_J_per_m2": 2.67, "ceramic_surface_energy_mean_of_both_faces_J_per_m2": 2.98, "first_layer_above_highest_ceramic_atom_angstrom": 1.88, "first_layer_to_nearest_ceramic_atom": {"Al–B": {"least_angstrom": 2.26, "mean_angstrom": 2.35}, "Al–Ta": {"least_angstrom": 3.53, "mean_angstrom": 3.76}, "Co–B": {"least_angstrom": 1.99, "mean_angstrom": 2.04}, "Co–Ta": {"least_angstrom": 3.82, "mean_angstrom": 3.91}}, "in_the_top_angstrom_of_a_cell_of_the_bare_face": "2 B", "area_angstrom2": 66.0, "film_principal_strains": [0.0326, -0.0515], "angle_as_laid_between_film_shortest_in_plane_bond_and_face_shortest_repeat_degrees": 27.0, "k_mesh": [5, 2, 1], "crystals": ["CoAl is indexed in Pm-3m, with a = 2.818 Å, as DFT relaxed it. It started from the Materials Project's entry mp-284, which PET-MAD relaxed first."], "structure_relaxed_by_PET_MAD": {"cell_angstrom": [[4.629, 2.673, 0.0], [-6.172, 10.691, 0.0], [0.0, 0.0, 27.122]], "elements": ["B", "B", "B", "B", "B", "B", "B", "B", "B", "B", "B", "B", "B", "B", "B", "B", "Ta", "Ta", "Ta", "Ta", "Ta", "Ta", "Ta", "Ta", "B", "B", "B", "B", "B", "B", "B", "B", "B", "B", "B", "B", "B", "B", "B", "B", "Ta", "Ta", "Ta", "Ta", "Ta", "Ta", "Ta", "Ta", "B", "B", "B", "B", "B", "B", "B", "B", "B", "B", "B", "B", "B", "B", "B", "B", "Ta", "Ta", "Ta", "Ta", "Ta", "Ta", "Ta", "Ta", "Al", "Al", "Al", "Al", "Al", "Al", "Co", "Co", "Co", "Co", "Co", "Co", "Al", "Al", "Al", "Al", "Al", "Al", "Co", "Co", "Co", "Co", "Co", "Co", "Al", "Al", "Al", "Al", "Al", "Al", "Co", "Co", "Co", "Co", "Co", "Co", "Al", "Al", "Al", "Al", "Al", "Al", "Co", "Co", "Co", "Co", "Co", "Co"], "positions_angstrom": [[-0.031, 8.897, 13.749], [-3.114, 8.916, 13.7], [1.562, 6.238, 13.563], [-1.513, 6.174, 13.688], [3.071, 3.526, 13.742], [-0.041, 3.603, 13.708], [-1.536, 11.614, 13.59], [1.545, 0.886, 13.637], [-3.061, 7.147, 13.748], [-1.537, 9.828, 13.7], [-1.553, 4.442, 13.558], [0.038, 7.069, 13.691], [0.037, 1.776, 13.741], [1.528, 4.507, 13.707], [-4.662, 9.809, 13.592], [3.09, 1.777, 13.635], [-4.62, 7.999, 11.969], [-3.085, 10.685, 12.021], [-3.099, 5.365, 12.013], [-1.553, 8.034, 11.993], [-1.536, 2.658, 11.999], [0.0, 5.343, 11.956], [-0.013, 0.02, 11.959], [1.545, 2.668, 11.988], [-0.002, 8.909, 10.327], [-3.085, 8.911, 10.334], [1.547, 6.242, 10.337], [-1.549, 6.241, 10.332], [3.082, 3.566, 10.321], [-0.002, 3.562, 10.326], [-1.546, 11.581, 10.333], [1.546, 0.893, 10.333], [-3.085, 7.128, 10.327], [-1.546, 9.799, 10.333], [-1.55, 4.454, 10.337], [-0.001, 7.134, 10.331], [0.0, 1.786, 10.321], [1.546, 4.454, 10.325], [-4.627, 9.8, 10.332], [3.082, 1.78, 10.333], [-4.629, 8.018, 8.665], [-3.086, 10.691, 8.665], [-3.086, 5.346, 8.665], [-1.543, 8.018, 8.665], [-1.543, 2.673, 8.665], [0.0, 5.346, 8.665], [0.0, 0.0, 8.665], [1.543, 2.673, 8.665], [-0.001, 8.909, 7.003], [-3.087, 8.909, 7.003], [1.542, 6.236, 7.003], [-1.544, 6.236, 7.003], [3.085, 3.563, 7.003], [-0.001, 3.563, 7.003], [-1.544, 11.582, 7.003], [1.542, 0.89, 7.003], [-3.086, 7.128, 7.002], [-1.542, 9.801, 7.002], [-1.542, 4.455, 7.002], [0.001, 7.128, 7.002], [0.001, 1.782, 7.002], [1.544, 4.455, 7.002], [-4.629, 9.801, 7.002], [3.087, 1.782, 7.002], [-0.0, 10.691, 5.5], [-3.086, 10.691, 5.5], [1.543, 8.018, 5.5], [-1.543, 8.018, 5.5], [3.086, 5.345, 5.5], [-0.0, 5.345, 5.5], [4.629, 2.673, 5.5], [1.543, 2.673, 5.5], [3.614, 9.767, 15.682], [5.724, 6.112, 15.655], [1.587, 13.28, 15.511], [1.329, 8.381, 15.587], [3.372, 4.841, 15.61], [-0.716, 11.922, 15.682], [1.46, 10.832, 15.644], [3.51, 7.286, 15.519], [5.578, 3.697, 15.601], [3.769, 12.166, 15.644], [5.814, 8.617, 15.521], [7.889, 5.031, 15.6], [2.612, 11.499, 17.637], [4.667, 7.94, 17.611], [6.724, 4.379, 17.616], [0.293, 10.171, 17.64], [2.353, 6.603, 17.585], [4.413, 3.035, 17.626], [2.479, 9.039, 17.628], [4.531, 5.495, 17.624], [0.438, 12.63, 17.612], [4.811, 10.386, 17.628], [6.854, 6.837, 17.624], [2.722, 13.948, 17.612], [3.639, 9.721, 19.629], [5.696, 6.157, 19.629], [1.582, 13.284, 19.629], [1.324, 8.384, 19.629], [3.382, 4.821, 19.629], [-0.733, 11.948, 19.629], [1.453, 10.834, 19.629], [3.51, 7.271, 19.629], [5.568, 3.707, 19.629], [3.768, 12.171, 19.629], [5.825, 8.607, 19.629], [7.883, 5.043, 19.629], [2.61, 11.503, 21.622], [4.668, 7.939, 21.622], [6.725, 4.375, 21.622], [0.296, 10.166, 21.622], [2.353, 6.603, 21.622], [4.41, 3.039, 21.622], [2.482, 9.053, 21.622], [4.539, 5.489, 21.622], [0.424, 12.616, 21.622], [4.796, 10.389, 21.622], [6.854, 6.825, 21.622], [2.739, 13.953, 21.622]]}, "structure_relaxed_by_DFT": {"cell_angstrom": [[4.629, 2.673, 0.0], [-6.172, 10.691, 0.0], [0.0, 0.0, 27.122]], "elements": ["B", "B", "B", "B", "B", "B", "B", "B", "B", "B", "B", "B", "B", "B", "B", "B", "Ta", "Ta", "Ta", "Ta", "Ta", "Ta", "Ta", "Ta", "B", "B", "B", "B", "B", "B", "B", "B", "B", "B", "B", "B", "B", "B", "B", "B", "Ta", "Ta", "Ta", "Ta", "Ta", "Ta", "Ta", "Ta", "B", "B", "B", "B", "B", "B", "B", "B", "B", "B", "B", "B", "B", "B", "B", "B", "Ta", "Ta", "Ta", "Ta", "Ta", "Ta", "Ta", "Ta", "Al", "Al", "Al", "Al", "Al", "Al", "Co", "Co", "Co", "Co", "Co", "Co", "Al", "Al", "Al", "Al", "Al", "Al", "Co", "Co", "Co", "Co", "Co", "Co", "Al", "Al", "Al", "Al", "Al", "Al", "Co", "Co", "Co", "Co", "Co", "Co", "Al", "Al", "Al", "Al", "Al", "Al", "Co", "Co", "Co", "Co", "Co", "Co"], "positions_angstrom": [[-0.032, 8.911, 13.705], [-3.104, 8.907, 13.661], [1.554, 6.239, 13.552], [-1.512, 6.184, 13.656], [3.082, 3.521, 13.708], [-0.032, 3.607, 13.671], [-1.513, 11.598, 13.541], [1.541, 0.868, 13.65], [-3.072, 7.155, 13.705], [-1.532, 9.815, 13.661], [-1.551, 4.446, 13.552], [0.029, 7.074, 13.656], [0.038, 1.764, 13.708], [1.521, 4.504, 13.671], [-4.659, 9.782, 13.542], [3.107, 1.772, 13.65], [-4.62, 8.001, 11.912], [-3.084, 10.687, 12.01], [-3.096, 5.363, 11.987], [-1.545, 8.022, 11.95], [-1.53, 2.65, 11.981], [0.002, 5.343, 11.914], [-0.006, 0.01, 11.912], [1.545, 2.669, 11.962], [-0.001, 8.906, 10.315], [-3.082, 8.909, 10.321], [1.548, 6.237, 10.323], [-1.547, 6.236, 10.319], [3.084, 3.562, 10.316], [-0.001, 3.558, 10.319], [-1.546, 11.578, 10.314], [1.547, 0.892, 10.323], [-3.083, 7.126, 10.315], [-1.545, 9.796, 10.321], [-1.546, 4.451, 10.324], [0.002, 7.13, 10.318], [0.003, 1.783, 10.316], [1.548, 4.452, 10.319], [-4.625, 9.801, 10.314], [3.083, 1.779, 10.323], [-4.629, 8.018, 8.665], [-3.086, 10.691, 8.665], [-3.086, 5.346, 8.665], [-1.543, 8.018, 8.665], [-1.543, 2.673, 8.665], [0.0, 5.346, 8.665], [0.0, 0.0, 8.665], [1.543, 2.673, 8.665], [-0.001, 8.909, 7.003], [-3.087, 8.909, 7.003], [1.542, 6.236, 7.003], [-1.544, 6.236, 7.003], [3.085, 3.563, 7.003], [-0.001, 3.563, 7.003], [-1.544, 11.582, 7.003], [1.542, 0.89, 7.003], [-3.086, 7.128, 7.002], [-1.542, 9.801, 7.002], [-1.542, 4.455, 7.002], [0.001, 7.128, 7.002], [0.001, 1.782, 7.002], [1.544, 4.455, 7.002], [-4.629, 9.801, 7.002], [3.087, 1.782, 7.002], [-0.0, 10.691, 5.5], [-3.086, 10.691, 5.5], [1.543, 8.018, 5.5], [-1.543, 8.018, 5.5], [3.086, 5.345, 5.5], [-0.0, 5.345, 5.5], [4.629, 2.673, 5.5], [1.543, 2.673, 5.5], [3.605, 9.788, 15.664], [5.692, 6.174, 15.664], [1.564, 13.324, 15.539], [1.301, 8.434, 15.603], [3.366, 4.856, 15.617], [-0.75, 11.987, 15.627], [1.448, 10.865, 15.605], [3.491, 7.309, 15.49], [5.547, 3.77, 15.597], [3.751, 12.195, 15.605], [5.81, 8.648, 15.49], [7.846, 5.098, 15.597], [2.596, 11.537, 17.615], [4.652, 7.976, 17.59], [6.708, 4.414, 17.612], [0.276, 10.209, 17.613], [2.337, 6.639, 17.572], [4.398, 3.069, 17.611], [2.464, 9.076, 17.614], [4.514, 5.53, 17.618], [0.417, 12.659, 17.595], [4.792, 10.42, 17.614], [6.838, 6.873, 17.618], [2.713, 13.985, 17.595], [3.625, 9.754, 19.622], [5.682, 6.19, 19.622], [1.567, 13.318, 19.622], [1.31, 8.417, 19.622], [3.368, 4.854, 19.622], [-0.747, 11.981, 19.622], [1.439, 10.867, 19.622], [3.496, 7.304, 19.622], [5.554, 3.74, 19.622], [3.754, 12.204, 19.622], [5.811, 8.64, 19.622], [7.868, 5.076, 19.622], [2.596, 11.536, 21.614], [4.654, 7.972, 21.614], [6.711, 4.408, 21.614], [0.282, 10.199, 21.614], [2.339, 6.636, 21.614], [4.396, 3.072, 21.614], [2.468, 9.086, 21.614], [4.525, 5.522, 21.614], [0.41, 12.649, 21.614], [4.782, 10.422, 21.614], [6.84, 6.858, 21.614], [2.725, 13.986, 21.614]]}, "run_times": ["search of a film's placings with PET-MAD (120 atoms): 54 s on 16 vCPUs (Intel Xeon).", "r²SCAN+rVV10 relaxation of a slab, 5 runs (48 to 120 atoms): 29 to 283 s each on 16 vCPUs (AMD EPYC, Intel Xeon)."]}